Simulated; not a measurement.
{"property": "adsorption energy", "adsorbate": "WF6", "adsorbate_name": "tungsten hexafluoride", "adsorbate_formula": "F6W", "surface": "bare monoclinic ZrO₂(-111)", "series": ["Adsorption of compounds of W on bare monoclinic ZrO₂(-111), changing the ligands", "Adsorption of WF6 on bare oxides, changing the oxide", "Adsorption of WF6 on monoclinic ZrO₂(-111), changing how the surface is ended"], "definition": "The energy of the slab with one adsorbate, less those of the relaxed clean slab and the free adsorbate, so that a negative one means binding. It has no zero-point, thermal or spin–orbit term.", "method": "Plane-wave PAW DFT, with a dipole correction and Gaussian smearing of 0.01 eV, extrapolated to none. r²SCAN+rVV10 relaxed the slabs at a cutoff of 570 eV with the Γ point. rev-vdW-DF2, RPBE-D3, HSE06-D3 and ωB97M-V are self-consistent single points on those structures, at 510 eV (570 for ωB97M-V). D3 is the dftd3 library's, with zero damping for RPBE and Becke–Johnson damping for HSE06. The free adsorbate is in a box, at Γ. The DFT code's cutoffs are the middle of a smooth edge, and its single points have its search for lower electronic states. The slab's runs have no spin, and that with the adsorbate was tested for a magnetic state.", "slab": "The slab was cut from the bulk crystal, with 3 trilayers, of which the lowest is held. Its back is bare and relaxed. Its cell has 72 O and 36 Zr, and one adsorbate on one side, which is 0.75 per nm².", "search": "The learned potential PET-MAD with D3 and another learned potential proposed poses from 240 starts and 48 further moves. DFT took a few steps in 11 trials, and went on to relax 4. The search was for the whole molecule, and didn't look for its reactions, whose products may lie much lower. Starts were put in contact, so a barrier may lie between the gas and a structure here.", "known_errors": "Against 25 measured energies of small molecules on bare MgO, TiO₂ and ZnO, r²SCAN+rVV10 passed our check. It missed them by 0.12 eV on average (20% of their mean), always binding too strongly, and changes between like cases by 0.08 eV (23%). The other methods' errors in the energies were 9% in rev-vdW-DF2, 17% in RPBE-D3, 24% in HSE06-D3 and 19% in ωB97M-V. None of those adsorbates had F or W, so this case counts as unchecked. In 76 adsorptions of molecules on silicon and, less often, its oxide and nitride, mostly weak ones, the mean differences from our values corrected to CCSD(T) were 8% (0.05 eV) for r²SCAN+rVV10, 10% for rev-vdW-DF2, 12% for ωB97M-V, 15% for RPBE-D3 and 17% for HSE06-D3. In 70 random cases, two searches that were at least as thorough as this one differed by over 0.05 eV in five (by up to 1.2 eV, or about 50%), and in a sixth only one of them found a minimum with the molecule whole. So a lower structure is missed in a few per cent or more. In 25 cases, 1.3 to 2 times the area moved the energy by 0.02 eV on average (1%), and 0.19 at most. In 27 cases on nine crystalline faces, a slab half as thick again moved it by 0.01 eV on average (1%) and 0.08 at most, but on rutile TiO₂(110) the thickness moved it by up to 0.3 eV (12%).", "adsorption_energy_eV": {"r²SCAN+rVV10": -2.63, "rev-vdW-DF2": -2.03, "RPBE-D3": -1.51, "HSE06-D3": -2.67, "ωB97M-V": -2.69}, "agreement": "The 5 functionals agree on the sign. They span 1.18 eV, or 45% of r²SCAN+rVV10's value.", "lower_product_from_another_start": {"about": "So in r²SCAN+rVV10 the whole adsorbate is at best metastable. The barrier to this wasn't calculated and may be high, and other products may lie lower.", "binding": "It is split into F5W (bonded to the surface's O and Zr) and F (bonded to the surface's Zr). Within the adsorbate 1 W–F bond opened.", "energy_from_the_same_zero_eV": {"r²SCAN+rVV10": -2.79, "rev-vdW-DF2": -2.2, "RPBE-D3": -1.62, "HSE06-D3": -2.8, "ωB97M-V": -2.85}}, "log10_of_the_desorption_rate_per_s": {"about": "Only an estimate, which takes the binding energy for the barrier. Its prefactor of 1e16 per second is assumed, and could be off by two or three powers of ten. Each 0.1 eV of error in the energy is about another, and r²SCAN+rVV10 mostly binds too strongly, so the true rate is probably higher, and may lie outside the range. A reaction may come first.", "150 °C": {"r²SCAN+rVV10": -15, "range_over_the_functionals": [-16, -2]}, "300 °C": {"r²SCAN+rVV10": -7, "range_over_the_functionals": [-8, 3]}}, "in_r²SCAN+rVV10": {"geometry": {"about": "A bond here is a distance within 0.4 Å of the sum of two covalent radii, or 0.3 Å with H.", "binding": "Its W is bonded to 1 O of the surface; 3 of its F are each bonded to 1 Zr of the surface.", "bonds_to_the_surface": {"adsorbate W (which had bonds to 6 F) to surface O (which had bonds to 3 Zr)": {"ang": [1.86], "bond_index_ICOBI": [1.03]}, "adsorbate F (which had bonds to 1 W) to surface Zr (which had bonds to 6 O)": {"ang": [2.16, 2.23, 2.3], "bond_index_ICOBI": [0.35, 0.28, 0.22]}}, "height_of_its_lowest_F_over_the_outermost_O_ang": 0.8, "its_most_changed_bonds_free_and_adsorbed_ang": {"W–F": [[1.838, 2.077], [1.838, 1.99], [1.838, 1.986], [1.838, 1.825]]}, "largest_move_in_the_slab_but_for_H_ang": {"O": 0.28}, "shortest_distance_to_its_periodic_images_ang": 8.73}, "parts_of_the_energy_eV": {"straining_the_slab": 1.22, "straining_the_adsorbate": 3.21, "joining_the_two_in_those_shapes": -7.06}, "rVV10's_term_within_the_whole_eV": -0.47, "bader_charges_e": {"net_on_the_adsorbate's_atoms": -0.41, "at_its_closest_bonds_before_and_after": {"adsorbate W (which had bonds to 6 F)": [3.51, 3.4], "surface O (which had bonds to 3 Zr)": [-1.36, -1.2], "adsorbate F (which had bonds to 1 W)": [-0.58, -0.72], "surface Zr (which had bonds to 6 O)": [2.65, 2.7]}}, "dipole_of_the_free_adsorbate_debye": 0.0, "shift_of_the_vacuum_level_on_adsorption_eV": 0.55, "other_relaxed_structures": [{"binding": "Its W is bonded to 1 O of the surface; 2 of its F are each bonded to 1 Zr of the surface.", "closest_bonds": ["adsorbate W (which had bonds to 6 F) to surface O (which had bonds to 2 Zr), 1.82 Å", "adsorbate F (which had bonds to 1 W) to surface Zr (which had bonds to 6 O), 2.15 Å"], "energy_from_the_same_zero_eV": -2.61}], "structure": {"about": "In Å, from the slab's nearest atom, with z along the outward normal.", "cell_ang": [[11.97, 0.0, 0.0], [-4.981, 11.115, 0.0], [0.0, 0.0, 30.0]], "adsorbate": ["W -0.18 -0.02 1.86", "F 0.79 -1.71 1.47", "F 0.25 1.89 1.48", "F 1.36 0.11 2.82", "F -0.93 0.80 3.34", "F -1.96 0.77 1.12", "F -1.40 -1.33 2.23"], "nearest_atoms_of_the_slab": ["O 0.00 0.00 0.00", "Zr -2.09 0.58 -1.03", "Zr 1.19 2.21 -0.52", "Zr 0.56 -2.09 -0.79", "O -0.01 4.06 -0.17", "O 2.67 1.19 0.32", "O -4.00 0.03 -0.77", "O -0.71 -3.59 -0.14", "O 2.54 -1.38 -0.83", "O -3.20 2.39 -0.96", "O 1.77 -3.76 -0.64", "O -3.67 -2.49 0.31", "O -0.74 2.06 -1.69", "O -1.49 -1.41 -1.54", "O 2.43 3.79 -0.62"]}}, "orbital_levels_from_the_vacuum_eV": {"about": "A thin slab's edges differ from a thick crystal's, and may be those of either face. An empty level within 1.2 eV of the vacuum is left out.", "r²SCAN+rVV10": {"clean_slab_over_the_whole_zone": {"highest_filled": -6.85, "lowest_empty": -2.74}, "free_adsorbate": {"highest_filled": -11.17, "lowest_empty": -5.23}, "with_the_adsorbate_on_the_mesh": {"highest_filled": -7.43, "lowest_empty": -5.0, "shares_of_those_on_the_adsorbate": [0.0, 0.88]}}, "HSE06": {"clean_slab_over_the_whole_zone": {"highest_filled": -7.54, "lowest_empty": -2.34}, "free_adsorbate": {"highest_filled": -12.37, "lowest_empty": -4.98}, "with_the_adsorbate_on_the_mesh": {"highest_filled": -8.15, "lowest_empty": -4.71, "shares_of_those_on_the_adsorbate": [0.0, 0.88]}}}, "runs_below": "They are those on the slab with its adsorbate, and any that ran out of memory. The references' had like inputs, and are left out with their warnings. The first steps were stopped after six on purpose, which the DFT code can call a failure.", "run_times": ["relaxations with a learned potential, and not DFT (115 atoms): 42 s on one shared H100.", "search for poses with the learned potential PET-MAD-S 1.6.0 and D3 (115 atoms): 1,044 s on 16 vCPUs (AMD EPYC).", "r²SCAN+rVV10 first steps from several poses in the DFT code, 4 runs (115 atoms): 99 to 384 s each on 8 vCPUs (AMD EPYC).", "r²SCAN+rVV10 relaxation, 2 runs (115 atoms): 153 to 166 s each on 8 vCPUs (AMD EPYC).", "r²SCAN+rVV10 single point, 3 runs (115 atoms): 232 to 394 s each on 8 vCPUs (AMD EPYC).", "rev-vdW-DF2 and RPBE single points, 2 runs (115 atoms): 44 to 56 s each on 8 vCPUs (AMD EPYC).", "HSE06 single point, 2 runs (115 atoms): 24 to 25 s each on one H200.", "ωB97M-V single point, 2 runs (115 atoms): 26 to 30 s each on one H200."]}